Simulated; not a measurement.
{"formula": "Cs2MnFe(CN)6", "space_group": "Fm-3m", "property": "magnetic ordering temperature, exchange couplings and magnons", "method": {"name": "r²SCAN fit to collinear orders' energies, with a classical Monte Carlo", "program": "The DFT code and UppASD 6.0.2", "known_error": "On insulators in our tests, it came within a quarter of the measured ordering temperature for 8 of 17, and was mostly too high."}, "notes": ["The couplings are from the energies of collinear orders, with the relaxed crystal held. 4 runs were made, in cells of up to 32 atoms. The k-meshes have 25 to 27 points.", "The magnons are from linear spin-wave theory without anisotropy.", "The Curie–Weiss temperature is much rougher than an ordering temperature, and can have the wrong sign where couplings compete.", "A coupling's neighbours are the number of such pairs that an atom of its first site has, on average.", "With the same couplings, quantum spins S would have mean-field and Curie–Weiss temperatures (S + 1)/S times as large as these classical ones.", "For Cr, Mn, Fe and Ni, r²SCAN's couplings are about 1.2 to 2.2 times too strong (judging by Alaei et al., arXiv:2504.15764). Classical spins order too low, which partly hides that in the temperature.", "The remaining notes are on the crystal's structure and ground state.", "r²SCAN can choose the wrong magnetic order, or give one to a crystal that really has none."], "caution": "Some of these results are doubtful; see the notes after them.", "values": {"curie_temperature_K": 4.0, "mean_field_temperature_K": 5.0, "curie_weiss_temperature_K": 5.0, "model_keeps_the_order": true, "magnon_bandwidth_meV": 0.69, "spin_wave_stiffness_meV_Å2": 4.7, "exchange_stiffness_pJ_per_m": 0.03, "mean_spins_with_what_they_induce_μB": {"Mn": 5.0}, "chief_couplings": [{"pair": "Mn–Mn", "distance_Å": 7.42, "neighbours": 12, "J_meV": 0.11}]}, "structure": {"cell": {"a": 10.488}, "sites": [["Cs", "8c", 0.25, 0.25, 0.25], ["Mn", "4a", 0, 0, 0], ["Fe", "4b", 0.5, 0.5, 0.5], ["C", "24e", 0.3211, 0, 0], ["N", "24e", 0.2096, 0, 0]], "relaxed_in": "r²SCAN", "starting_structure": "a calculated one from the Materials Project"}, "ground_state": {"method": "r²SCAN", "program": "dft", "energy_above_hull_meV_per_atom": 0, "magnetic_order": "ferromagnetic"}, "notes_on_the_results": {"notes": ["They are fitted to E = −Σ J e·e over pairs of unit vectors, so a positive J favours parallel spins. There is 1 coupling, out to 7.4 Å, which takes in those of longer bonds. The fit misses the energies by 0.03 meV per spin, where those energies span 0.86 meV per spin. So large a misfit could hide weak couplings that matter, so the results are rough.", "All of one atom's couplings add up to: Mn +1.29 meV.", "In the model this order is stable against every small turn, so no spiral, canting or other order lies lower.", "The remaining notes are on the crystal's structure and ground state.", "The spins lie 7.4 Å or more apart and hardly couple, so they would be paramagnetic at all but the lowest temperatures.", "Without a U, the gap in r²SCAN of a compound with moments on an open d shell can be several times too narrow."]}, "run_times": {"this_property": ["r²SCAN single point, 4 runs (32 atoms, spin-polarised): from 19 s (25 k-points) to 28 s (3×3×3 k-mesh) on 4 vCPUs (AMD EPYC), summing to 90 s.", "UppASD, classical Heisenberg Monte Carlo temperature scan with the model's ground state and spin waves (1 spin and 6 couplings per cell, supercells of some thousands of spins): 16 s on 16 vCPUs (AMD EPYC).", "Together these used 10 vCPU-minutes."]}}